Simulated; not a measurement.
{"formula": "ScAl", "space_group": "Pm-3m", "property": "dilute substitutional solute", "of": {"solute": "Y"}, "method": {"name": "r²SCAN supercell, relaxed in a fixed cell and corrected for its strain", "program": "dft", "known_error": "In pure non-magnetic metals, plain r²SCAN missed 22 measured heats of solution by 0.13 eV on average and up to 0.5, 32 changes of volume by 0.6 Å³ and up to 3.8, with transition metals' the worst, and 18 bindings with a vacancy by 0.07 eV and up to 0.2, and all three heats at saturation were 0.3 to 0.7 eV too high; no compound was checked."}, "notes": ["One atom of Y took the place of one of Sc or Al in a supercell of 54 atoms that repeats every 10.1 Å, and the atoms were relaxed in the fixed cell. Each of two unlike sites was calculated.", "The remaining notes are on the crystal's structure and ground state.", "A real form can lie above another if it is made at high pressure or temperature. DFT can also misrank two forms, as r²SCAN puts rutile above anatase, and hcp Co above bcc."], "caution": "The crystal's structure or ground state is in some doubt; see the notes after the results.", "structure": {"cell": {"a": 3.37}, "sites": [["Sc", "1a", 0, 0, 0], ["Al", "1b", 0.5, 0.5, 0.5]], "relaxed_in": "r²SCAN", "starting_structure": "a calculated one from the Materials Project"}, "values": {"replaces": "Sc", "heat_of_solution_from_its_element_eV": -0.03, "chemical_potential_of_the_replaced_atom_for_that_heat_from_its_element_eV": -0.3, "heat_of_solution_at_saturation_eV": 0.31, "change_of_volume_Å3_per_solute_atom": 8.6, "strongest_binding_with_a_neighbouring_vacancy_eV": 0.09, "that_vacancy_is_of": "Al"}, "ground_state": {"method": "r²SCAN", "program": "dft", "energy_above_hull_meV_per_atom": 6, "magnetic_order": "none"}, "notes_on_the_results": {"notes": ["Its heat of solution on Sc is −0.03 eV, counted from hcp Y (space group P6_3/mmc, ferromagnetic in r²SCAN, unlike the real metal; the moments lower that metal by about 40 meV per Y atom), so dissolving it gives off heat. That is for the growth of the host that favours the solute most, with a chemical potential, counted from the element at 0 K, of −0.30 eV for Sc, in equilibrium with solid ScAl₂ from the Materials Project. The heat would be 0.83 eV on Al, in the growth that favours each. So those differences needn't be site preferences. The Y prefers the site of Sc to that of Al by 0.98 eV where the host is grown poorest in Sc, and the site of Sc to that of Al by 0.75 eV where it is poorest in Al. At saturation the heat on Sc is 0.31 eV, with chemical potentials, counted from the elements at 0 K, of −0.23 eV for Y and −0.19 eV for Sc, in equilibrium with solid Y₂ScAl₃ from our own calculations. That heat depends on how stable solid Y₂ScAl₃ really is, for which only a predicted structure was used. The higher the heat at saturation, the less dissolves.", "With the Y on Sc, relaxing moves the nearest atoms: 8 Al by 0.08 Å outwards; 6 Sc by 0.01 Å outwards. The Y stays on the site, and as nearest neighbours has 8 Al at 3.00 Å and 6 Sc at 3.38 Å. By the cell's stress and the host's bulk modulus, each atom of Y would swell the crystal by 8.6 Å³, or 45% of a mean atom's volume. For the fixed cell's strain, 0.01 eV has been taken off its energy there. This state has no moments, and no run started with one on the solute.", "On Al the Y would change the volume by +23.3 Å³, has a moment of 0.45 μB, and has 8 Sc at 3.03 Å and 6 Al at 3.26 Å.", "Its binding energy with a vacancy of Al at 2.92 Å is 0.09 eV, so they attract. There the Y, which is on Sc, moves 0.13 Å towards the empty site. With other neighbours it is −0.18 eV for Sc at 3.37 Å. Each is counted from the solute and the vacancy in cells of their own, with every cell corrected for its strain. A lone vacancy takes 0.76 eV on Al and 1.05 eV on Sc, in the growth for which the heat of solution is given. In the cell that gives the binding of 0.09 eV, one Al lies 5.8 Å away, about as far as the supercell reaches, yet its bond to one Al, which is 5.8 Å from the defect, goes from 3.37 to 3.47 Å. So the distortion may be that of the defect and its copies together, and a lone one's may differ.", "No site between the atoms was calculated. Each cell was relaxed again after the Y, or a lone vacancy's neighbour, had been pushed 0.3 Å off its place, so that no symmetry could hold it. That gained no more than 0.02 eV. A lower form may still have been missed. Zero-point motion and the entropy of vibrations are left out.", "The remaining notes are on the crystal's structure and ground state.", "The crystal lies 6 meV per atom above another structure of this formula, one from OQMD in space group Pbam."]}, "run_times": {"this_property": ["Choice of a supercell: 4 s on 16 vCPUs (AMD EPYC).", "r²SCAN single point (2 atoms, 3,456 k-points): 5 s on 4 vCPUs (AMD EPYC).", "r²SCAN single point (53 atoms, 3×3×3 k-mesh, spin-polarised): 22 s on 16 vCPUs (AMD EPYC).", "r²SCAN single point, 2 runs (2 atoms, 3,456 k-points): 5 to 6 s each on 4 vCPUs (AMD EPYC).", "r²SCAN single point, 11 runs: from 17 s (54 atoms, 3×3×3 k-mesh, spin-polarised) to 87 s (54 atoms, 128 k-points, spin-polarised) on 16 vCPUs, summing to 6.3 min.", "r²SCAN relaxation in a fixed cell, 18 runs (3×3×3 k-mesh): from 12 s (54 atoms, 4 steps) to 3.1 min (54 atoms, spin-polarised, 5 steps) on 16 vCPUs, summing to 12 min.", "r²SCAN relaxation in a fixed cell (53 atoms, 3×3×3 k-mesh, 6 steps): 18 s on 16 vCPUs (AMD EPYC).", "Together these used 5.0 vCPU-hours.", "Its runs, timed or not, include those on the perfect crystal, but not any shared ones behind its elements' energies and its competing phases."]}}